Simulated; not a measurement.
{"formula": "Rb2TbScTe4", "space_group": "P2/m", "property": "point defect", "of": {"defect": "Ba on Rb's site", "site": ["Rb", "1e", 0.5, 0.5, 0]}, "method": {"name": "HSE06 supercell at one k-point, with the atoms held where r²SCAN+rVV10 left them after a search in PBEsol, and corrected for its size", "program": "VASP 6.6.1, with our DFT code for the band gap and the permittivities, and pydefect 0.10.1 for the correction"}, "notes": ["Only the nearest neighbours are listed, so longer bonds may be left out.", "A shallow level's depth isn't the hybrid's own, since the model takes its mass and permittivity from the study in r²SCAN.", "The remaining notes are on the crystal's structure and ground state.", "Tb is calculated as trivalent, with its 4f electrons held in the core, so their moment and levels are left out. Its PAW file is pslibrary's, regenerated with an added f projector that was set by agreement with VASP.", "The gap in r²SCAN+rVV10 is typically 20 to 30% too narrow, by our tests."], "caution": "Some of these results are doubtful; see the notes after them.", "values": {"host_band_gap_eV": 1.72, "stable_charges": [1, 0], "transition_levels": [{"charges": "+1/0", "above_valence_band_eV": 1.66, "below_conduction_band_eV": 0.05, "kind": "shallow donor"}]}, "structure": {"cell": {"a": 7.626, "b": 4.399, "c": 8.792, "beta": 106.77}, "sites": [["Rb", "1a", 0, 0, 0], ["Rb", "1e", 0.5, 0.5, 0], ["Tb", "1f", 0, 0.5, 0.5], ["Sc", "1g", 0.5, 0, 0.5], ["Te", "2m", 0.2438, 0, 0.6996], ["Te", "2n", 0.2789, 0.5, 0.3059]], "relaxed_in": "r²SCAN+rVV10", "starting_structure": "a calculated one from the Alexandria database"}, "ground_state": {"method": "r²SCAN+rVV10", "program": "our DFT code", "energy_above_hull_meV_per_atom": 8, "magnetic_order_without_4f_moments": "none"}, "notes_on_the_results": {"notes": ["Charges from +1 to −1 were calculated, in a supercell of 48 atoms whose images lie 9.8 Å apart. There, at one mean-value k-point, away from Γ, VASP relaxed ten defect structures with PBEsol, and then, with r²SCAN+rVV10, the best at each charge that the defect held. A relaxation stops, often at its first step in the second functional, once it is predicted to gain under 4 meV more in the first or 8 meV in the second, and that gain is counted. One that runs out of steps may have up to 50 meV left. The size correction (after Kumagai and Oba) uses a static permittivity of 7.8 to 15.7 by axis. Of two sites it is on the one that is lowest at a charge of +1, by 0.14 eV in PBEsol. Its other charges were started only there, and on another site its levels may differ.", "VASP then ran HSE06 on two of the defect's structures and on the perfect cell, with the atoms held. Those are the states that were stable in r²SCAN or might become so, and the hybrid hasn't tested any other charge. The valence-band top is the perfect cell's highest level, moved by r²SCAN's step from its k-point to the true top, and the gap of 1.7 eV is HSE06's by our DFT code. Spin–orbit coupling is left out, and may narrow that gap by up to a few tenths of an eV. The 4f electrons of Tb are held in the core, so any band edge, level or trapping that they would bring is left out.", "As the Fermi level rises through the gap, the defect's charge goes from +1 to 0. (+1/0) is shallow: no deeper state of its electron was found, and a hydrogen-like model with a calculated band mass of 0.61 free-electron masses binds it by roughly 0.054 eV. No negative state was found to be stable in the gap.", "Counting from the valence-band top, the study from r²SCAN+rVV10's energies, in the same gap, has (+1/0) shallow, about 0.054 eV from the conduction-band bottom by a hydrogen-like model.", "At a charge of +1, it has 6 Te at 3.49 Å, where Rb had 6 Te at 3.56 Å.", "In HSE06 some of the charge is in a band at a charge of 0, so that state is left out.", "At a charge of −1 the extra electrons spread widely from each of the search's usual starting structures that settled in PBEsol, whose conduction band lies too low. So three distorted starting structures were relaxed again at a k-point where that band lies 0.19 eV higher. None gave a settled structure with those electrons localised in the gap. A DX centre isn't ruled out.", "These further numbers aren't settled. A state at a charge of 0 isn't counted, since some of the charge is in a band. If it is counted, then by HSE06's own states, at +1 and 0, (+1/0) lies 0.03 eV below the conduction-band bottom. The energy of so spread an electron depends on the cell. At its one k-point, the perfect crystal's lowest empty level lies 0.24 eV above the conduction-band bottom, and the electron gains up to 0.08 eV by exchange with itself."], "on_the_method": {"known_error": "Twenty donors' levels were 0.13 eV from measured ones on average, but the eight deeper than 0.1 eV were 0.3 off and the worst 1.2."}}, "run_times": {"this_property": ["Our DFT code, r²SCAN single point, 2 runs (8 atoms): 7 s (36 k-points) and 17 s (140 k-points) on 4 vCPUs (Intel Xeon).", "Our DFT code, r²SCAN single point with band energies (8 atoms, 36 k-points, bands at 96 k-points): 14 s on 16 vCPUs (Intel Xeon).", "Our DFT code, r²SCAN single point with band energies, 2 runs (8 atoms): 12 s (36 k-points, bands at 21 k-points) and 13 s (72 k-points, bands at 4 k-points) on 4 vCPUs (Intel Xeon).", "Our DFT code, HSE06 single point with band energies (8 atoms, 48 k-points, bands at 1 k-point): 1.9 min on 16 vCPUs (Intel Xeon).", "Our DFT code, r²SCAN DFPT Γ-point phonons, permittivity and Born charges with their ground state (8 atoms, 80 k-points, 384-point k-mesh for the field's response in a reduced basis, 672-point k-mesh for the sum of the electric susceptibility): 9.0 min on 16 vCPUs (Intel Xeon).", "pydefect, finite-size charge corrections, 10 runs: 2 to 3 s each on 4 vCPUs (AMD EPYC), summing to 24 s.", "Its runs, timed or not, include those on the perfect crystal, and the semilocal search for the defect's structures."]}}